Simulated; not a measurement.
{"formula": "La3TaO7", "space_group": "Cmcm", "property": "lattice thermal conductivity", "of": {"temperature_K": 300}, "method": {"name": "harmonic phonons by finite displacements in r²SCAN", "program": "Our DFT code for the forces and phonopy 4.13 for the interpolation, with our own scripts for the force constants and sums", "known_error": "In our tests of r²SCAN, 11 of 136 crystals with a measured structure had an imaginary mode, and in 7 crystals whose lowest mode was at 20i to 73i cm⁻¹, VASP's lay within 9 cm⁻¹ of it."}, "notes": ["The values leave out spin–orbit coupling.", "The remaining notes are on the crystal's structure and ground state.", "A crystal with this formula and space group has been made, but this one began from another, predicted structure, and needn't have the same arrangement of atoms.", "In a wide-gap oxide of Ti, V, Nb, Ta, Mo or W, the gap in r²SCAN is typically 0 to 15% below the measured edge of absorption, by our tests."], "caution": "The crystal's structure or ground state is in some doubt; see the notes after the results.", "values": {"conductivity_W_per_m_K": null}, "structure": {"cell": {"a": 7.731, "b": 11.073, "c": 7.825}, "sites": [["La", "4a", 0, 0, 0], ["La", "8g", 0.2345, 0.2661, 0.25], ["Ta", "4b", 0, 0.5, 0], ["O", "4c", 0, 0.1333, 0.25], ["O", "4c", 0, 0.4513, 0.25], ["O", "4c", 0, 0.8715, 0.25], ["O", "16h", 0.1884, 0.3789, 0.5264]], "relaxed_in": "r²SCAN", "starting_structure": "a guess, made by putting other elements into another crystal's structure, and relaxing or resizing it with learned potentials"}, "ground_state": {"method": "r²SCAN", "program": "our DFT code", "energy_above_hull_meV_per_atom": 6, "magnetic_order": "none"}, "notes_on_the_results": {"notes": ["No conductivity was calculated, since the Boltzmann equation needs every phonon to be real.", "There are imaginary modes at 1 of the 6 wavevectors that were calculated. The lowest calculated mode is 11i cm⁻¹ at Γ. It has 90% of its kinetic energy on La and 10% on O, and moves the atoms mostly along a. La moves furthest. So the crystal would probably distort at 0 K, unless zero-point motion prevents it. Heat can make such a structure stable, which harmonic phonons can't show.", "The remaining notes are on the crystal's structure and ground state.", "The crystal lies 6 meV per atom above another structure of this formula, one from the Materials Project in space group Cmcm too but with its atoms arranged differently."]}, "run_times": {"this_property": ["Our DFT code, r²SCAN single point (22 atoms, 48 k-points): 25 s on 4 vCPUs (AMD EPYC).", "Our DFT code, r²SCAN single point, 92 runs: from 13 s (22 atoms, 48 k-points) to 46 s (44 atoms, 24 k-points) on 16 vCPUs (AMD EPYC), summing to 43 min.", "Our DFT code, r²SCAN DFPT permittivity and Born charges with their ground state (22 atoms, 36 k-points, further k-points of its own for the field's response): 12 s on 16 vCPUs (AMD EPYC).", "phonopy, phonon spectrum and thermal properties from given force constants (22 atoms): 6 s on 4 vCPUs (AMD EPYC).", "phonopy, phonon density of states from given force constants (22 atoms): 3 s on 4 vCPUs (AMD EPYC).", "Together these used 12 vCPU-hours."]}}